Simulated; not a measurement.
{"reaction": "Y(NMe2)3 → Y(NMe2)2 + NMe2", "what": "Loss of NMe2 from tris(dimethylamido)yttrium as a radical, in the gas", "ligands": {"NMe2": "dimethylamido"}, "about": "Each species is calculated as one uncharged molecule in vacuum, in its lowest form found, whatever its form in a real solid, liquid or vapour. Molecules are chosen to fill series, and some have never been made.", "series": ["Loss of NMe2 from M(NMe2)3 as a radical, in the gas", "Loss of X from YX3 as a radical, in the gas", "Loss of NMe2 from Y(NMe2)Z2 as a radical, in the gas"], "method": {"program": "The DFT code, in Gaussian basis sets, with all electrons and scalar relativity (X2C).", "structures": "Shapes, conformers and spins were searched with the learned potential OrbMol-v2. The lowest few of each spin were then relaxed in PBE0-D3(BJ), which also gave the harmonic vibrations. That used x2c-TZVPPall on C and H, and the energies' basis on other atoms.", "energies": "Single points on those structures, each with a search for lower electronic states, in x2c-TZVPPall (quadruple zeta from K on) with added diffuse functions, and with no counterpoise correction. Open shells are unrestricted, and so is a singlet where that lowers it. Each species has the spin that is lowest in ωB97M-V, which is the main method. ωB97M(2) is a double hybrid. Its second-order term can fail badly for a partly filled d shell, above all in the first row.", "CCSD(T)": "On restricted Hartree–Fock orbitals, in x2c-TZVPPall, plus MP2's change on going to x2c-QZVPPall with added diffuse functions. Hf to Hg instead have cc-pwCVTZ-PP and cc-pwCVQZ-PP, with core potentials. The valence is correlated, with any shells just under it, and the rest is frozen. It isn't extrapolated to a complete basis.", "thermal_terms": "An ideal gas at 1 bar, of rigid rotors with PBE0-D3(BJ)'s unscaled harmonic vibrations. The entropy of modes under about 100 cm⁻¹ is damped by Grimme's formula. Only one conformer counts, so entropies and free energies of floppy molecules are rough. All the methods share these terms, and the spin–orbit shift.", "charges_and_bond_orders": "Intrinsic charges and spin populations come from the DFT code's own form of intrinsic atomic orbitals, and bond orders are Wiberg–Mayer indices in similar orbitals.", "spin_orbit_coupling": "Its shift is that of self-consistent two-component PBE0, in a triple-zeta basis with spin–orbit core potentials on heavy atoms. A light degenerate radical has its first-order lowering instead, and a free F, Cl or Br atom has its hydride's shift plus that lowering (an atom's from the DFT code's built-in PBE atom)."}, "check_against_measurements": "This reaction counts as unchecked, as the check had too few cases like it. On 30 measured transition metals' bond enthalpies (nearly all to F, Cl or methyl, and none of them to Zr or Hf), ωB97M-V is off by a mean of 18 kJ/mol (4.8%), and passes the marks that were set beforehand.", "check_of_the_search": "Of 139 random reactions that were searched again, with 2.5 times the effort and other random starts, 0 of 263 species and 2 of 32 saddles came out over 4 kJ/mol lower. The largest fall in a barrier was 41 kJ/mol (13%). The reaction enthalpies moved by a mean of 0.1 kJ/mol (0.04%). That leaves out 1 whose repeat hadn't ended.", "products_less_reactants": {"enthalpy_at_298_K_kJ_per_mol": {"ωB97M-V": 347.8, "PBE0-D3(BJ)": 326.7, "r²SCAN-D4": 317.1, "ωB97M(2)": 338.2, "CCSD(T)": 347.4}, "agreement": "The 5 values agree on its sign. They span 31 kJ/mol, or 9% of ωB97M-V's.", "its_parts_kJ_per_mol": {"ωB97M-V electronic energy": 356.4, "spin–orbit shift": 0.0, "PBE0-D3(BJ) zero-point energy": -9.7, "heating to 298 K": 1.1}, "PBE0-D3(BJ)_entropy_at_298_K_J_per_mol_K": 190, "ωB97M-V_Gibbs_energy_at_1_bar_kJ_per_mol": {"298 K": 291, "500 K": 251, "700 K": 212}, "D3(BJ)_dispersion's_part_of_PBE0's_value_kJ_per_mol": 13.7}, "the_broken_bond_in_PBE0-D3(BJ)": {"ligand": "NMe2", "distances_Å": {"Y–N": 2.154}, "bond_order": 0.89, "relaxed_force_constant_N_per_m": 215, "ligand's_intrinsic_charge_e": -0.42, "ligand's_Bader_charge_e": -0.69, "electronic_energy_to_part_the_unrelaxed_fragments_kJ_per_mol": 343, "their_relaxation_afterwards_kJ_per_mol": {"the rest": -7, "the ligand": -2}}, "ceilings_on_the_rate": {"method": "A rough ceiling, as no path was searched: the equilibrium constant, times the rate at which the two products would rejoin if every collision of hard spheres 5 Å across did so, and at most kT/h. A barrier to rejoining, a change of spin or the need to line up makes the real rate lower, perhaps by powers of ten. It's the forward rate alone, in the high-pressure limit, so a small molecule at a reactor's pressure can be far slower, and a surface far faster. The rates aren't checked against measurements, and an error of 10 kJ/mol changes one 8-fold at 300 °C. The methods share their entropies, whose error can be tenfold too, and isn't in the spread.", "200 °C": {"log10_of_the_rate_per_s": {"ωB97M-V": -18.5, "PBE0-D3(BJ)": -16.2, "r²SCAN-D4": -15.1, "ωB97M(2)": -17.5, "CCSD(T)": -18.5}, "spread_across_methods_in_powers_of_ten": 3.4, "in_ωB97M-V": {"set_by": "the products' parting", "ΔH_kJ_per_mol": 346, "log10_of_the_prefactor_of_exp(−ΔH/RT)_per_s": 19.7}}, "300 °C": {"log10_of_the_rate_per_s": {"ωB97M-V": -11.8, "PBE0-D3(BJ)": -9.9, "r²SCAN-D4": -9.0, "ωB97M(2)": -11.0, "CCSD(T)": -11.8}, "spread_across_methods_in_powers_of_ten": 2.8, "in_ωB97M-V": {"set_by": "the products' parting", "ΔH_kJ_per_mol": 345, "log10_of_the_prefactor_of_exp(−ΔH/RT)_per_s": 19.6}}, "400 °C": {"log10_of_the_rate_per_s": {"ωB97M-V": -7.1, "PBE0-D3(BJ)": -5.5, "r²SCAN-D4": -4.8, "ωB97M(2)": -6.4, "CCSD(T)": -7.1}, "spread_across_methods_in_powers_of_ten": 2.4, "in_ωB97M-V": {"set_by": "the products' parting", "ΔH_kJ_per_mol": 344, "log10_of_the_prefactor_of_exp(−ΔH/RT)_per_s": 19.5}}}, "species": [{"species": "Y(NMe2)3", "name": "tris(dimethylamido)yttrium", "formula": "C6H18N3Y", "spin": "singlet", "starts_relaxed": {"by the learned potential": 32, "by DFT, until clearly higher": 1}, "in_PBE0-D3(BJ)": {"bonds_to_the_centre": [{"ligand": "NMe2", "count": 3, "distances_Å": {"Y–N": 2.154}, "bond_order": 0.89, "relaxed_force_constant_N_per_m": 215, "ligand's_intrinsic_charge_e": -0.42}], "angles_degrees": {"N–Y–N": [120]}, "centre's_charge_e": {"intrinsic": 1.27, "Bader": 2.08}, "dipole_moment_D": 0.42, "highest_filled_level_eV": -5.44, "orbital_gap_eV": 4.24, "zero_point_energy_kJ_per_mol": 634.8, "entropy_at_298_K_J_per_mol_K": 525, "strongest_harmonic_infrared_bands_[cm⁻¹,km/mol]": [[975, 390], [1209, 173], [2944, 908], [2968, 361], [3037, 180]], "atoms_Å": "Y 0.000 0.000 0.000; C -3.161 -0.317 0.904; N -2.152 -0.033 -0.080; C -2.758 0.296 -1.346; H -3.844 0.535 1.057; H -3.791 -1.177 0.625; H -2.713 -0.544 1.876; H -3.384 -0.521 -1.738; H -1.997 0.501 -2.111; H -3.401 1.189 -1.290; C 0.235 -1.444 2.709; N 1.023 -0.693 1.764; C 2.375 -0.550 2.233; H 0.172 -0.955 3.694; H -0.795 -1.576 2.352; H 0.638 -2.455 2.882; H 2.978 0.033 1.531; H 2.878 -1.522 2.367; H 2.425 -0.035 3.205; C 0.723 1.732 -2.718; N 1.115 0.939 -1.584; C 2.547 0.784 -1.543; H -0.361 1.875 -2.745; H 1.017 1.271 -3.674; H 1.179 2.735 -2.701; H 2.856 0.167 -0.688; H 2.942 0.290 -2.445; H 3.077 1.746 -1.450"}}, {"species": "Y(NMe2)2", "name": "bis(dimethylamido)yttrium", "formula": "C4H12N2Y", "spin": "doublet", "⟨S²⟩_in_ωB97M-V": 0.75, "starts_relaxed": {"by the learned potential": 32, "by DFT, until clearly higher": 1}, "in_PBE0-D3(BJ)": {"bonds_to_the_centre": [{"ligand": "NMe2", "count": 2, "distances_Å": {"Y–N": 2.107}, "bond_order": 0.99, "relaxed_force_constant_N_per_m": 249, "ligand's_intrinsic_charge_e": -0.37}], "angles_degrees": {"N–Y–N": [118]}, "centre's_charge_e": {"intrinsic": 0.74, "Bader": 1.37}, "centre's_intrinsic_spin_population": 0.99, "dipole_moment_D": 0.2, "highest_filled_level_eV": -3.85, "orbital_gap_eV": 2.27, "zero_point_energy_kJ_per_mol": 422.4, "entropy_at_298_K_J_per_mol_K": 436, "strongest_harmonic_infrared_bands_[cm⁻¹,km/mol]": [[968, 190], [2945, 131], [2959, 296], [2990, 144], [3002, 205]], "atoms_Å": "Y 0.000 0.000 0.000; C 1.548 2.247 -1.274; N 1.272 0.844 -1.453; C 1.939 0.306 -2.607; H 1.213 2.854 -2.128; H 1.031 2.643 -0.386; H 2.620 2.450 -1.127; H 1.715 -0.758 -2.724; H 3.033 0.405 -2.537; H 1.631 0.810 -3.535; C -1.329 -2.548 0.893; N -0.461 -2.051 -0.144; C -0.089 -3.081 -1.074; H -0.859 -3.342 1.492; H -2.272 -2.952 0.495; H -1.605 -1.746 1.597; H -0.963 -3.518 -1.580; H 0.571 -2.683 -1.850; H 0.445 -3.909 -0.583"}}, {"species": "NMe2", "name": "dimethylaminyl radical", "formula": "C2H6N", "smiles": "C[N]C", "spin": "doublet", "⟨S²⟩_in_ωB97M-V": 0.754}], "run_times": ["search over shapes, conformers and spins, with the learned potential OrbMol-v2, 3 runs (9 to 28 atoms): 11 to 278 s each on 4 vCPUs (AMD EPYC).", "PBE0-D3(BJ) relaxations and vibrations, in the DFT code (28 atoms): 304 s on 16 vCPUs (AMD EPYC).", "single points in four functionals, with PBE0's charges and bond orders, in the DFT code (28 atoms): 166 s on 16 vCPUs (AMD EPYC).", "PBE0-D3(BJ) relaxations and vibrations, in the DFT code (19 atoms): 371 s on 8 vCPUs (AMD EPYC).", "single points in four functionals, with PBE0's charges and bond orders, in the DFT code (19 atoms): 381 s on 8 vCPUs (AMD EPYC).", "PBE0-D3(BJ) relaxations and vibrations, in the DFT code (9 atoms): 16 s on 4 vCPUs (AMD EPYC).", "single points in four functionals, with PBE0's charges and bond orders, in the DFT code (9 atoms): 31 s on 4 vCPUs (AMD EPYC).", "PBE0 single points without and with spin–orbit coupling, in the DFT code, 2 runs (19 to 28 atoms): 29 to 119 s each on 8 vCPUs (AMD EPYC).", "CCSD(T) in a triple-zeta basis, and MP2 in a quadruple-zeta one, in the DFT code (28 atoms): 44 s on one H200.", "CCSD(T) in a triple-zeta basis, and MP2 in a quadruple-zeta one, in the DFT code, in which at least one calculation stopped for want of memory (19 atoms): 259 s on 16 vCPUs (AMD EPYC).", "CCSD(T) in a triple-zeta basis, and MP2 in a quadruple-zeta one, in the DFT code (19 atoms): 1,425 s on 32 vCPUs (AMD EPYC).", "PBE0 single points without and with spin–orbit coupling, in the DFT code (9 atoms): 23 s on 4 vCPUs (AMD EPYC).", "CCSD(T) in a triple-zeta basis, and MP2 in a quadruple-zeta one, in the DFT code (9 atoms): 28 s on 8 vCPUs (AMD EPYC).", "PBE0-D3(BJ) single points of the two unrelaxed fragments, in the DFT code (19 atoms): 22 s on 8 vCPUs (AMD EPYC)."]}